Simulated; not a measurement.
{"formula": "Na4CaU3N8", "space_group": "R-3m", "property": "refractive index and optical absorption", "method": {"name": "r²SCAN by independent particles, moved to HSE06's gap, without excitons, local fields, phonons or spin–orbit coupling", "program": "dft", "known_error": "In our tests on 54 crystals with direct gaps over 1.2 eV, it missed the refractive index measured below the gap by 3% on average, while Abbe numbers were about a quarter too high, and absorption near the edge was often only half the measured."}, "notes": ["The onsets share the error of HSE06's gap. In our three tests on gaps that end in an empty f level, HSE06 without spin–orbit coupling lay 0 to 1.1 eV above the measured optical gap.", "Coordinates of k are in the reciprocal axes of the conventional cell.", "The remaining notes are on the crystal's structure and ground state.", "In our tests against measurement, r²SCAN bound U₂N₃ too strongly, by 0.12 to 0.15 eV per atom, though it had UN's formation energy right.", "The gap in r²SCAN is typically 20 to 30% too narrow, by our tests.", "With spin–orbit coupling a gap in r²SCAN is usually too narrow, so it needn't be nearer the real one than the gap without."], "caution": "Some of these results are doubtful; see the notes after them.", "values": {"refractive_index_at_long_wavelengths": 2.53, "electronic_permittivity": 6.4, "refractive_index_at_589_nm": 2.74, "refractive_index_at_589_nm_by_polarisation": {"across c": 2.93, "along c": 2.3}, "birefringence_at_long_wavelengths": 0.498, "birefringence_at_589_nm": 0.628, "abbe_number": null, "onset_of_direct_absorption_at_1_per_μm_eV": 2.86, "onset_above_band_gap_eV": 0.37, "onset_of_direct_absorption_at_10_per_μm_eV": 2.99, "direct_absorption_at_589_nm_per_μm": 0, "efficiency_of_an_ideal_solar_cell_0.5_μm_thick_by_direct_absorption_percent": 7.8}, "structure": {"cell": {"a": 6.961, "c": 16.728}, "sites": [["Na", "3a", 0, 0, 0], ["Na", "9e", 0.5, 0, 0], ["Ca", "3b", 0, 0, 0.5], ["U", "9d", 0.5, 0, 0.5], ["N", "6c", 0, 0, 0.2312], ["N", "18h", 0.1491, 0.8509, 0.106]], "relaxed_in": "r²SCAN", "starting_structure": "a calculated one from the Alexandria database"}, "ground_state": {"method": "r²SCAN", "program": "dft", "energy_above_hull_meV_per_atom": 0, "magnetic_order": "none"}, "notes_on_the_results": {"notes": ["Every transition is moved up by 1.09 eV, which makes the least direct gap 2.56 eV, as in HSE06. The band gap in HSE06 is 2.49 eV, and without phonons nothing is absorbed between the two. The calculated cell is nearly 4 copies of a smaller one, whose bands it folds together, so the least direct gap here may be an indirect gap of that smaller cell.", "The transition across r²SCAN's least direct gap, at a point near k = (0.33, 0.35, 0.5) in this cell's folded zone, is forbidden or nearly so: its Kane energy 2|p|²/m is under 0.01 eV. No transition at that point up to 3.0 eV higher has a mean Kane energy of 1 eV.", "Some polarisation reaches 1 per μm at 2.64 eV, and at 2.93 eV all of them do, a spread of 0.28 eV. By axis, it is first reached at 2.84 eV across c and 2.64 eV along c. In between, the strongest absorption falls back to 0.69 per μm, at 2.75 eV.", "Up to 10 eV, the mean ε₂, smoothed by 0.1 eV, has peaks of 7.1 at 4.6 eV, 7.1 at 6.1 eV and 6.0 at 7.1 eV.", "The mean index rises by 0.2364 from 656 to 486 nm, for an Abbe number of 7.4, which doesn't count, since the crystal absorbs at or near those wavelengths.", "Sunlight (AM1.5G) offers 6.3 mA/cm² above the band gap of 2.49 eV, of which a film 500 nm thick on a mirror, with no reflection at its front, absorbs 3.9 by direct transitions. With only the radiative loss of a perfect absorber with that gap, a film's efficiency would be 7.8%.", "With an empty 5f shell, the real absorption can begin far under HSE06's gap. UO₃'s begins about 1 eV under it (Wei et al., Chem. Sci. 16, 6744, 2025), and uranyl salts absorb from 2.5 eV (Skrodzki et al., Sci. Rep. 8, 11629, 2018), though our HSE06 gives UO₂F₂ a gap of 5.0 eV. If p, d or f levels of uranium form a band edge, spin–orbit coupling mixes them, which can brighten a weak or forbidden transition, though not one that parity forbids, and can shrink the spread between polarisations. r²SCAN misplaces the f levels of uranium, so the transitions from or to them are unreliable.", "Spin–orbit coupling, which is left out, narrows the band gap by 0.33 eV, and may move the onsets by as much. A solar cell's efficiency could be far from this one."]}, "run_times": {"this_property": ["HSE06 single point with band energies (16 atoms, 4×4×4 k-mesh, bands at 2 k-points): 99 s on 16 vCPUs (Intel Xeon).", "r²SCAN single point with independent-particle optics (16 atoms, 4×4×4 k-mesh, 155 bands, k·p interpolation between the k-points): 61 s on 4 vCPUs (AMD EPYC).", "r²SCAN single point with independent-particle optics (16 atoms, 4×4×4 k-mesh, 1 k-point for the optics, 63 empty bands): 15 s on 4 vCPUs (AMD EPYC).", "Together these used 31 vCPU-minutes."]}}